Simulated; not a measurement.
{"formula": "Cs2OsBr2F4", "space_group": "Fmmm", "property": "orbital make-up of the electronic states", "method": {"name": "r²SCAN+rVV10, with Löwdin's projections of the states", "program": "our DFT code", "known_error": "In our tests on 61 crystals, our DFT code and VASP agreed within 0.05 eV on a centre and 1 point on a share nine times in ten, but another choice of orbitals often changes a share by 10 to 60% of itself, and typically moves a centre by 0.1 eV, or by 0.3 for an early metal's d and 0.7 for a metal's p."}, "notes": ["Our DFT code projects the states on free atoms' orbitals, made orthogonal by Löwdin's method, and our own script averages over energy, so counts and shares are approximate.", "A shell's centre is the mean energy of the middle 80% of its filled states, over all its element's atoms, and its marks are the means around their 10% and 90% points. Its count includes its share of the bonds, so a formally empty shell has one too.", "What a shell has below the lowest energy that is counted, as in the 2s bands of N, O and F, is left out, so its count can be short.", "Energies are from the valence-band top, and states are counted down to −12 eV, or −17 for Cs 5p. A shell may have gaps between its marks, so its centre is a mean and needn't be a level. Weight in a distant band can pull a mark far out, and the centre too.", "The shares of the highest filled and the lowest empty state are means over any states that are degenerate with them. Those within 0.3 eV can differ, since a flatter band nearby can outweigh that state.", "The rest of the states lies in shells that aren't named, such as most elements' outer s, or in no orbital, as between the atoms. Most metals' empty p shells aren't projected on, so their neighbours' counts and shares take in part of that weight.", "The empty d shell of Cs isn't projected on, so the other atoms' shares take in part of that weight.", "These states are calculated without spin–orbit coupling, which would split Br 4p, Cs 5p and Os 5d.", "The remaining notes are on the crystal's structure and ground state.", "Without a U, the gap in r²SCAN+rVV10 of a compound with moments on an open d shell can be several times too narrow.", "The magnetic orders were compared without spin–orbit coupling, which is strong on Os, and can change which is lowest.", "r²SCAN+rVV10 can choose the wrong magnetic order, or give one to a crystal that really has none."], "caution": "The crystal's structure or ground state is in some doubt; see the notes after the results.", "values": {"filled_shells": {"Cs 5p": {"electrons_per_atom": 6.0, "centre_eV": -8.06, "lower_mark_eV": -8.4, "upper_mark_eV": -7.2}, "Os 5d": {"electrons_per_atom": 5.7, "centre_eV": -3.71, "lower_mark_eV": -7.4, "upper_mark_eV": -0.3}, "Br 4p": {"electrons_per_atom": 5.4, "centre_eV": -2.96, "lower_mark_eV": -5.4, "upper_mark_eV": -2.0}, "F 2p": {"electrons_per_atom": 5.6, "centre_eV": -5.42, "lower_mark_eV": -7.4, "upper_mark_eV": -3.6}}, "shares_within_0.3_eV_of_the_valence_band_top_percent": {"Os 5d": 68, "Br 4p": 17, "F 2p": 13, "the rest": 2}, "shares_within_0.3_eV_of_the_conduction_band_bottom_percent": {"Os 5d": 74, "F 2p": 13, "Br 4p": 11, "the rest": 2}, "shares_of_the_highest_filled_state_percent": {"Os 5d": 66, "Br 4p": 20, "F 2p": 13, "the rest": 1}, "shares_of_the_lowest_empty_state_percent": {"Os 5d": 75, "F 2p": 13, "Br 4p": 9, "the rest": 2}}, "structure": {"cell": {"a": 8.435, "b": 9.692, "c": 10.442}, "sites": [["Cs", "8f", 0.25, 0.25, 0.25], ["Os", "4a", 0, 0, 0], ["Br", "8g", 0.2949, 0, 0], ["F", "8h", 0, 0.1974, 0], ["F", "8i", 0, 0, 0.1901]], "relaxed_in": "r²SCAN+rVV10", "starting_structure": "a calculated one from the Alexandria database"}, "ground_state": {"method": "r²SCAN+rVV10", "program": "our DFT code", "energy_above_hull_meV_per_atom": 27, "magnetic_order": "antiferromagnetic"}, "notes_on_the_results": {"notes": ["The highest energy at which Cs 5p holds most of the states is −7.78 eV, with no empty range between that and the next filled states.", "The remaining notes are on the crystal's structure and ground state.", "The crystal's relaxation began in space group I4/mmm with 9 atoms in the primitive cell, and didn't keep that symmetry.", "By the formula's charges, its Os has four 5d electrons, and in an octahedron spin–orbit coupling usually leaves such an ion with no moment (J = 0). So the real crystal may well have no moments on Os, and no order of them. In our tests K₂OsBr₆ and Ba₂YIrO₆ kept their moments even with the coupling, though both are really non-magnetic (Warzanowski et al., doi:10.1103/PhysRevB.108.125120, 2023; and Hammerath et al., arXiv:1707.06027, 2017)."]}, "run_times": {"this_property": ["Our DFT code, r²SCAN+rVV10 single point with density of states (18 atoms, 75 k-points, 486-point k-mesh for the density of states, spin-polarised): 34 s on 16 vCPUs (AMD EPYC)."]}}